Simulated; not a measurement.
{"formula": "Nb5W4Rh", "space_group": "P4/mmm", "property": "optical response and colour of a metal", "method": {"name": "r²SCAN", "program": "dft", "known_error": "In our tests on 21 metals, its reflectance near 633 nm missed the measured one by 4 percentage points in the median, but by 19 to 28 in copper, TiN and AuAl₂, and in an earlier test by 38 in VN."}, "notes": ["The spectrum is that of independent particles, without local fields or spin–orbit coupling. The free electrons' damping isn't calculated, but taken as 0.1 eV. The transitions between bands are smeared by 0.1 eV, and their lifetimes, which would smooth peaks and dips, are left out.", "A reflectance is a flat surface's at normal incidence, and the colour is that of its mirror reflection in daylight. They and ε are means over polarisations. The film is free-standing and has that mean ε, and the sunlight is AM1.5G. The sphere is far smaller than the wavelength, and a value for a range is a mean over photon energy.", "The lowest plasmon is taken as the first energy at which ε₁ rises through zero with an ε₂ under 2, or under 5 if that zero is sharp. The strongest peak of energy loss can lie far higher. Over 8 eV ε₁ often grazes zero, so the plasmon can be many eV wide, and another zero could have counted. Its energy hasn't been tested against measurement."], "values": {"unscreened_plasma_energy_of_free_electrons_eV": 5.02, "least_unscreened_plasma_energy_over_polarisations_eV": 4.34, "polarisation_of_plasmon_and_onset": "across c", "lowest_plasmon_eV": 14.28, "interband_onset_eV": null, "reflectance_percent": {"450 nm": 55, "550 nm": 58, "633 nm": 65, "650 nm": 66}, "permittivity_at_633_nm": {"ε1": -9.1, "ε2": 25}, "interband_ε2": {"0.5 eV": 131, "0.75 eV": 84, "1 eV": 60, "1.25 eV": 50, "1.5 eV": 38, "2 eV": 23, "3 eV": 18, "5 eV": 20}, "plasmonic_quality_−ε1/ε2_at_633_nm": 0.37, "colour_CIELAB": {"L*": 81, "a*": 3, "b*": 4, "C*": 5}, "sunlight_absorbed_by_an_opaque_piece_percent": 33, "daylight_through_a_10_nm_film_percent": 19, "width_of_hyperbolic_range_eV": 0.0, "absorption_of_a_small_sphere_in_water_um2_per_um3": {"400 to 700 nm": 12, "700 to 1350 nm": 3.1}, "mean_interband_ε2_from_800_to_2500_nm": 68}, "structure": {"cell": {"a": 3.228, "c": 16.021}, "sites": [["Nb", "1a", 0, 0, 0], ["Nb", "2g", 0, 0, 0.2023], ["Nb", "2g", 0, 0, 0.4003], ["W", "2h", 0.5, 0.5, 0.1003], ["W", "2h", 0.5, 0.5, 0.3033], ["Rh", "1d", 0.5, 0.5, 0.5]], "relaxed_in": "r²SCAN", "starting_structure": "a calculated one from the Alexandria database"}, "ground_state": {"method": "r²SCAN", "program": "dft", "energy_above_hull_meV_per_atom": 54, "magnetic_order": "none"}, "notes_on_the_results": {"notes": ["The free electrons' plasma energy is 5.02 eV (5.3 across c and 4.3 along c). The plasmon is given for light polarised across c, where the crystal conducts best. That polarisation's ε₁ first rises through zero at 3.24 eV, but with an ε₂ of 17 that is too damped to count as a plasmon. The lowest zero that is sharp, or has little loss, is the plasmon at 14.28 eV.", "Up to 8 eV, the mean ε₂ of the transitions between bands has a local peak of 21 at 4.7 eV. For light polarised across c, the ε₂ of the transitions between bands is already over 1 at 0.3 eV, the lowest energy that is looked at, so no onset is given. A clear window, in which it stays under 1 just above the plasmon, is looked for only where the plasmon lies under 5 eV.", "The absorption of a small sphere of it in water has no strong, clear peak between 0.5 and 5 eV, but rises to 27 μm² per μm³ by 5 eV. The sphere's plasmon needs ε₁ near −3.5 and a small ε₂.", "From 2.41 eV to 2.72 eV, ε₁ is negative for one polarisation and positive for another, and that is the widest of several such stretches. But to count as hyperbolic it has to be larger in size than ε₂ in both, and no such range is 0.05 eV wide. Within that stretch it comes nearest at 2.48 eV, where ε is −3.3 + 21i across c and 0.30 + 20i along c."]}, "run_times": {"this_property": ["r²SCAN single point with independent-particle optics (10 atoms, 392 k-points, 171 bands, k·p interpolation between the k-points): 2.6 min on 4 vCPUs (AMD EPYC)."]}}